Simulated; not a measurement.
{"formula": "BaAuGa", "space_group": "P-6m2", "property": "magnetic ground state among collinear orders", "method": {"name": "r²SCAN", "program": "dft", "known_error": "On metals with no moment on V to Ni or in an f shell in our tests, it told rightly whether a magnet has a net moment or is an antiferromagnet in 4 of 7, gave moments to 7 of 18 that have no magnetic order, and made weak magnets' moments several times too large. Its competing phases and elements may have used any of our builds. Put on one zero, their energies agreed within 0.13 meV per atom in nine of ten, but about one magnetic run in fifty ended in another state."}, "notes": ["The moments are spins alone, and a site's is that within a sphere whose radius is about 0.4 of its atom's shortest bond.", "The values leave out spin–orbit coupling."], "caution": "Some of these results are doubtful; see the notes after them.", "structure": {"cell": {"a": 4.609, "c": 4.616}, "sites": [["Ba", "1a", 0, 0, 0], ["Au", "1d", "1/3", "2/3", 0.5], ["Ga", "1f", "2/3", "1/3", 0.5]], "relaxed_in": "r²SCAN", "starting_structure": "a calculated one from the Alexandria database"}, "values": {"magnetic_order": "antiferromagnetic", "kind_of_order_is_decided_in_this_method": true, "net_moment_μB_per_formula_unit": 0.0, "site_moments_μB": {"Ga": [0.1, -0.1]}, "list_of_orders": [{"order": "the ground state's order", "energy_meV_per_magnetic_atom": -8.1}, {"order": "no moments", "energy_meV_per_magnetic_atom": 0}]}, "ground_state": {"method": "r²SCAN", "program": "dft", "energy_above_hull_meV_per_atom": 63}, "notes_on_the_results": {"notes": ["By their coarse meshes of k-points, the list's energies can be several meV off.", "The crystal lies 63 meV per atom above another structure of this formula, one from OQMD in space group P2_13.", "Spins are opposed in 3/4 of the Ga–Ga pairs at 4.61 Å and in 1/3 at 6.52 Å. The spins form alternating (101) layers, 3.0 Å apart. Only some starts reach its moments, and DFT often gives such a metal moments that the real one lacks, so this one's may not be real.", "This is the lowest state found from six collinear starts. The list's distances and energies, per Ga, are from rougher runs with fewer k-points, on the structure relaxed from parallel spins. With the two compared states relaxed and with the full k-points, this state lies 15.8 meV per Ga below the state without moments.", "In its magnetic order, a distortion strains the crystal by up to 0.2%, which is averaged out in the structure that is given."]}}